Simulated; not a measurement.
{"formula": "TaMo2B2", "space_group": "P4/mbm", "property": "optical response and colour of a metal", "method": {"name": "r²SCAN", "program": "dft", "known_error": "In our tests on 21 metals, its reflectance near 633 nm missed the measured one by 4 percentage points in the median, but by 19 to 28 in copper, TiN and AuAl₂, and in an earlier test by 38 in VN."}, "notes": ["The spectrum is that of independent particles, without local fields or spin–orbit coupling. The free electrons' damping isn't calculated, but taken as 0.1 eV. The transitions between bands are smeared by 0.1 eV, and their lifetimes, which would smooth peaks and dips, are left out.", "A reflectance is a flat surface's at normal incidence, and the colour is that of its mirror reflection in daylight. They and ε are means over polarisations. The film is free-standing and has that mean ε, and the sunlight is AM1.5G. The sphere is far smaller than the wavelength, and a value for a range is a mean over photon energy.", "The lowest plasmon is taken as the first energy at which ε₁ rises through zero with an ε₂ under 2, or under 5 if that zero is sharp."], "structure": {"cell": {"a": 6.093, "c": 3.172}, "sites": [["Ta", "2a", 0, 0, 0], ["Mo", "4h", 0.1741, 0.6741, 0.5], ["B", "4g", 0.3894, 0.8894, 0]], "relaxed_in": "r²SCAN", "starting_structure": "a calculated one from the Materials Project"}, "values": {"unscreened_plasma_energy_of_free_electrons_eV": 5.07, "least_unscreened_plasma_energy_over_polarisations_eV": 4.6, "polarisation_of_plasmon_and_onset": "across c", "lowest_plasmon_eV": null, "interband_onset_eV": null, "reflectance_percent": {"450 nm": 52, "550 nm": 52, "633 nm": 51, "650 nm": 53}, "permittivity_at_633_nm": {"ε1": 3.1, "ε2": 20}, "interband_ε2": {"0.5 eV": 70, "0.75 eV": 46, "1 eV": 36, "1.25 eV": 35, "1.5 eV": 26, "2 eV": 19, "3 eV": 19, "5 eV": 13}, "colour_CIELAB": {"L*": 77, "a*": -1, "b*": 0, "C*": 1}, "sunlight_absorbed_by_an_opaque_piece_percent": 40, "daylight_through_a_10_nm_film_percent": 21, "width_of_hyperbolic_range_eV": 0.0, "absorption_of_a_small_sphere_in_water_um2_per_um3": {"400 to 700 nm": 12, "700 to 1350 nm": 4.7}, "mean_interband_ε2_from_800_to_2500_nm": 40}, "ground_state": {"method": "r²SCAN", "program": "dft", "energy_above_hull_meV_per_atom": 97, "magnetic_order": "none"}, "notes_on_the_results": {"notes": ["The free electrons' plasma energy is 5.07 eV (5.3 across c and 4.6 along c). The plasmon is given for light polarised across c, where the crystal conducts best. That polarisation's ε₁ first rises through zero at 1.21 eV, but with an ε₂ of 29 that is too damped to count as a plasmon. That polarisation has no plasmon up to 24 eV.", "For light polarised across c, the ε₂ of the transitions between bands is already over 1 at 0.3 eV, the lowest energy that is looked at, so no onset is given.", "At 633 nm, by axis, ε is 4.9 + 21i across c and −0.45 + 17i along c.", "The absorption of a small sphere of it in water has no strong, clear peak between 0.5 and 5 eV, but rises to 38 μm² per μm³ by 5 eV. The sphere's plasmon needs ε₁ near −3.5 and a small ε₂.", "From 3.72 eV to 4.93 eV, ε₁ is negative for one polarisation and positive for another, and that is the widest of several such stretches. But to count as hyperbolic it has to be larger in size than ε₂ in both, and no such range is 0.05 eV wide. Within that stretch it comes nearest at 4.00 eV, where ε is −1.8 + 16i across c and 3.3 + 15i along c."]}, "run_times": {"this_property": ["r²SCAN single point with independent-particle optics (10 atoms, 504 k-points, 69 empty bands): 14 min on 4 vCPUs (AMD EPYC)."]}}